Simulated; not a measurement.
{"formula": "Ag2SiSe3", "space_group": "P2_1/c", "property": "point defect", "of": {"defect": "Si on Se's site", "site": ["Se", "4e", 0.3448, 0.1772, 0.0239]}, "method": {"name": "DD-RSH-CAM supercell at one k-point, with the atoms held where r²SCAN left them after a search in PBEsol, and corrected for its size", "program": "VASP 6.6.1, with our DFT code for the band gap and the permittivities, and pydefect 0.10.1 for the correction"}, "notes": ["Only the nearest neighbours are listed, so longer bonds may be left out.", "The remaining notes are on the crystal's structure and ground state.", "r²SCAN puts Cu's and Ag's filled d levels too high, so such a compound's gap is typically 0.6 to 1.1 eV too narrow, and can close."], "caution": "Some of these results are doubtful; see the notes after them.", "values": {"host_band_gap_eV": 2.16, "stable_charges": null, "transition_levels": [{"charges": "0/-2", "above_valence_band_eV": null, "below_conduction_band_eV": null}]}, "structure": {"cell": {"a": 6.865, "b": 6.967, "c": 13.838, "beta": 117.86}, "sites": [["Ag", "4e", 0.013, 0.1344, 0.3654], ["Ag", "4e", 0.266, 0.5412, 0.7605], ["Si", "4e", 0.341, 0.6551, 0.4993], ["Se", "4e", 0.0387, 0.7473, 0.8476], ["Se", "4e", 0.3448, 0.1772, 0.0239], ["Se", "4e", 0.3874, 0.6964, 0.1523]], "relaxed_in": "r²SCAN", "starting_structure": "a guess, made by putting other elements into another crystal's structure, and relaxing or resizing it with learned potentials"}, "ground_state": {"method": "r²SCAN", "program": "our DFT code", "energy_above_hull_meV_per_atom": 18, "magnetic_order": "none"}, "notes_on_the_results": {"notes": ["Charges from 0 to −2 were calculated, in a supercell of 48 atoms whose images lie 9.8 Å apart. There, at one mean-value k-point, away from Γ, VASP relaxed 13 defect structures with PBEsol, and then, with r²SCAN, the best at each charge that the defect held. A relaxation stops, often at its first step in the second functional, once it is predicted to gain under 4 meV more in the first or 8 meV in the second, and that gain is counted. One that runs out of steps may have up to 50 meV left. The size correction (after Kumagai and Oba) uses a static permittivity of 10.3 to 12.2 by axis. Of three sites it is on the one that is lowest at a charge of −2, by 0.17 and 0.79 eV in PBEsol. Its other charges were started only there, and on another site its levels may differ.", "VASP then ran DD-RSH-CAM on two of the defect's structures and on the perfect cell, with the atoms held. Those are the states that were stable in r²SCAN or might become so, and the hybrid hasn't tested any other charge. The valence-band top is the perfect cell's highest level, moved by r²SCAN's step from its k-point to the true top, and the gap of 2.2 eV is DD-RSH-CAM's by our DFT code. DD-RSH-CAM's share of exact exchange falls from 100% at short range to 14% at long range, which is the inverse of the crystal's electronic permittivity, and is half way between at 0.4 Å.", "As the Fermi level rises through the gap, the defect's charge seems to go from 0 to −2. (0/−2) isn't settled: at a charge of −1, the search for a trapped hole found only one that has at most a quarter of its orbital on any one atom, and whose depth this method can't give. Such a carrier can still be a small polaron that one atom shares with its neighbours. By r²SCAN or r²SCAN+rVV10, with the self-interaction taken out, most that we examined had over two thirds of their orbital on seven atoms. Whatever that state's energy, the charges 0 and −2 cross 1.47 eV above the valence-band top and 0.69 eV below the conduction-band bottom. The charge of 0 may not be stable at all, since the state at a charge of −1 may lie lower. No positive state was found to be stable in the gap.", "Counting from the valence-band top, the study from r²SCAN's energies, in HSE06's gap of 1.7 eV, has (0/−2) unsettled at 1.09 eV. Not all of that study's levels are settled.", "At a charge of −2, it has 2 Si at 2.31 Å and 3 Ag at 2.38 to 2.70 Å, where Se had 2 Si at 2.33 Å and 1 Ag at 2.66 Å, and 2 Ag atoms have moved 1.4 to 1.6 Å towards the defect's site. At a charge of 0, it has 2 Si at 2.35 Å and 1 Ag at 2.38 Å, where Se had 2 Si at 2.33 Å and 1 Ag at 2.66 Å, and lies 0.3 Å off the site.", "No run was made at a positive charge, since the search stops where PBEsol shows no level of the defect's own for more holes, so such a state isn't ruled out.", "The study in r²SCAN has these doubts, which the hybrid hasn't tested. A separate search, for the crystal's doping limits, found this defect lower, with a formation energy at the valence-band top of 3.22 eV at a charge of −1, though perhaps on another site. So a stable charge or a level may be missing or wrong here.", "The remaining notes are on the crystal's structure and ground state.", "An estimate puts this formula's other structure higher. It rests on a stored DFT result in our DFT code's r²SCAN+rVV10, shifted by a fit to the scale of our DFT code's r²SCAN. Only the shift depends on a structure that a learned potential relaxed."], "on_the_method": {"known_error": "This sort of defect wasn't checked systematically, but donors' levels deeper than 0.1 eV were 0.4 eV from measured ones on average, and anion vacancies' 0.2 eV."}}, "run_times": {"this_property": ["Our DFT code, r²SCAN DFPT permittivity and Born charges with their ground state (24 atoms, 48 k-points, further k-points of its own for the field's response): 5.1 min on 16 vCPUs (AMD EPYC).", "Our DFT code, RPA@r²SCAN dielectric matrix at one q-point with its ground state (24 atoms, 2 k-points, 2,441 empty bands, 100 eV screening cutoff): 2.7 min on 16 vCPUs (AMD EPYC).", "Our DFT code, DD-RSH-CAM single point (24 atoms, 36 k-points): 8.2 min on 32 vCPUs (AMD EPYC).", "Our DFT code, DD-RSH-CAM's screened stand-in single point with band energies (24 atoms, 36 k-points, bands at 3 k-points): 12 min on 32 vCPUs (AMD EPYC).", "Our DFT code, r²SCAN single point (24 atoms, 18 k-points): 22 s on 4 vCPUs (AMD EPYC).", "Our DFT code, HSE06 single point with band energies (24 atoms, 36 k-points, bands at 3 k-points): 8.3 min on 32 vCPUs (AMD EPYC).", "Our DFT code, r²SCAN single point with band energies (24 atoms, 36 k-points, bands at 4 k-points): 13 s on 16 vCPUs (AMD EPYC).", "Our DFT code, r²SCAN DFPT Γ-point phonons, permittivity and Born charges with their ground state (24 atoms, 48 k-points, further k-points of its own for the field's response): 8.9 min on 16 vCPUs (AMD EPYC).", "pydefect, finite-size charge corrections, 19 runs: 2 to 5 s each on 4 vCPUs, summing to 58 s.", "Its runs, timed or not, include those on the perfect crystal, and the semilocal search for the defect's structures."]}}